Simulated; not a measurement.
{"title": "A matched pair for the selective deposition of Mo: Mo(NMe₂)₄, with aniline as the inhibitor, on TiN(100) and on Al₂O₃", "precursor": "Mo(NMe₂)₄ [tetrakis(dimethylamido)molybdenum]", "inhibitor": "aniline", "co-reactant": "H₂ [hydrogen]", "series": ["Selective deposition: each precursor, after aniline, on two surfaces. The first is bare TiN(100), and the second is amorphous Al₂O₃ with 7.2 OH per nm²", "Selective deposition: Mo(NMe₂)₄ [tetrakis(dimethylamido)molybdenum], after each inhibitor, on two surfaces. The first is bare TiN(100), and the second is amorphous Al₂O₃ with 7.2 OH per nm²"], "method": "Plane-wave PAW DFT, on periodic slabs. Learned potentials quenched any glass and proposed the poses and paths, and r²SCAN+rVV10 refined the lowest, so it gives the structures, bond lengths and charges. The other functionals' energies are single points on those structures, with hybrids only where the slab has a gap. A lower pose or path may exist, and only a few sorts of first reaction were searched. On a layer those were up to three sorts at what is left of the surface, and one attack on the inhibitor.", "known_errors": "Such calculations failed our test of whether they predict a measured selectivity. A kinetic rule, which we fixed beforehand, turned their energies into a call of growth on one surface, on the other, or with no selectivity. It was right for 22 of 50 published cases (44%), where always saying “no selectivity” is right for 25. Of the 25 selective cases it got 6 and had 3 backwards, and it called 9 of the other 25 selective. Where all the functionals agreed it was right for 19 of 38. On 24 further cases it got 11, as does that same guess. This tests the slabs, the energies and that rule together, and says nothing of any one energy's accuracy. The simpler comparisons of rates that are given here weren't tested themselves, and neither they nor the methods' agreement should be read as a forecast of whether or where a film grows. Each surface is one small, ideal patch, which is taken to stay as it is. A rate is that of the most reactive site that was found, however scarce, so a face with few such sites can seem as reactive as one with many. Steps, grain boundaries, dirt, later reactions, the precursor's decomposition in the gas and the growth of nuclei are left out, so a ratio of first steps' rates isn't a film's selectivity. This method's transition states missed our check against measurements: r²SCAN+rVV10 put 18 of 19, mostly of small molecules on silicon and metals, lower against the gas than experiments do, and was off by 0.38 eV on average (76% of their mean size, or 3.7 decades in a rate at 250 °C), and rev-vdW-DF2 by 0.30 eV (59%). A second check judged r²SCAN+rVV10's mean errors by pass marks that we fixed beforehand. Its measurements are mostly of small molecules, and its desorptions mostly of weakly bound ones, near 200 K. The 55 free-energy barriers to desorption from metals were 22% off, mostly too high, which passes, but is no better than guessing one value for all (rev-vdW-DF2 was 30% off, mostly too low, and misses). Without Au and Ag r²SCAN+rVV10's error is 32%, which would miss. The 31 on bare oxides and graphite were 18% off, which passes (rev-vdW-DF2 was 29% off, and misses). The 20 prefactors of desorption were 1.5 decades off, mostly too high, which only just passes, but is no better than guessing one value for all. The 16 free-energy barriers to a first reaction on metals were 26% off, mostly too low, which misses (rev-vdW-DF2 was 26% off, mostly too low, and misses). The 14 free-energy barriers to a layer's decomposition on metals were 51% off, mostly too high, which misses, and is no better than guessing one value for all (rev-vdW-DF2 was 50% off, and misses). The worst was four times too high, in a perfect layer that left its fragments no free site, and 3 more layers gave no value. The 10 chances that a precursor reacts at a collision were 4.2 decades off, too high in 8, which misses, and is no better than guessing one value for all (rev-vdW-DF2 was 4.0 decades off, too high in 8, and misses). About half of those references are our estimates from the dose that saturates a face, whereas the calculation is for its best site. The 12 chances that H₂ or CH₄ reacts at a collision with a metal were 1.6 decades off, too high in 12, which passes (rev-vdW-DF2 was 1.0 decades off, too high in 10, and passes). The 43 full layers' densities were 27% off, which misses. On metals the outcome was right for 42 of 43 molecules that react on heating, and 18 of 27 that leave whole, which misses. Another 5 of its slowest cases hadn't ended. No rate was checked for a precursor of Mo, Ru or Hf, on a native oxide, or for any precursor on a layer. The Al₂O₃ slab isn't in its lowest form. The values here count from the slab as it was prepared, unless they say otherwise.", "definitions": "Energies are electronic ones, in eV, with no zero-point term. A binding energy, a top and a reaction energy count from the surface and the molecule apart, and are negative where they lie lower. A reaction's top is its highest saddle, or what stands in for one, and its products may lie higher still. Its barrier is that top above the whole molecule's bound state, as it's given. No barrier was searched between that state and the gas or a path's start, so the desorption barrier is taken as the binding's size. A reaction's values are those of the site where its path was followed, and its product may lie lower at another. A table of the fastest reaction's rates takes each method's own fastest at each temperature. But on a layer each reaction's way in from the gas was followed too, and gives the top where it's the harder step. A layer's loss counts from the intact layer, with any co-reactant apart. It's that of one of the better-held molecules, so a weaker one may go sooner, and the last ones later. A method that has no value for it is given r²SCAN+rVV10's in the fates. Those and the uptakes are a freshly dosed layer's, before any co-reactant. A star marks what is bound to the surface, and ·H a molecule or ligand that has taken up a hydrogen.", "rates": {"about": "Rates are by transition-state theory, from each named method's energies on r²SCAN+rVV10's structures, with a value for each temperature. The spread is the range of the methods' logarithms. rev-vdW-DF2 and optB88-vdW are close kin, so their agreement shows little. Gases are ideal, with their translation, rigid rotation, symmetry number and spin. Calculated vibrations are r²SCAN+rVV10's harmonic ones, of the whole molecule and of the surface's light atoms that it engages. A small imaginary one counts as real, and any under 50 cm⁻¹ is raised to that. Estimated vibrations come from a rule of ours, which turns a gas's rigid motions into soft vibrations and is fitted to calculated ones, so their prefactors are only typical ones. On 919 calculated states, most of them outside that fit, it misses the free energy's thermal part by 12% on average (about 13-fold in a rate at 280 °C), and by far more with bulky ligands, so it's shifted to match a like calculated state where there is one. For a bulky precursor that is bonded or reacting on an insulator's layer, that shift instead comes from fits of ours to how tightly its structure is held, made on about 4,000 calculated states. With each face left out in turn, they miss those states' thermal part by 5% on average (about threefold in a rate at 250 °C). They're less sure in the most crowded states, and at a top that is no saddle. On a conductor's layer the same fits are used, and are less sure, since they were made on insulators. They're corrected there by half of their mean miss on the clean face, for that precursor or else for others. Every site is taken to cover 0.2 nm², to match the calculated one, to ignore its neighbours and to trap each molecule that strikes it while it's empty. Desorption follows from that by detailed balance. “At once” marks a constant over kT/h, about 10¹³ s⁻¹, where this theory fails and no spread is given. A reaction's rate is how fast an unreacted site is converted for good, if that were its only reaction. A product can fall back until its by-product leaves, or until a further step uses it up, which is assumed to take a second. Only the time that a site spends unreacted is counted, so a rate can exceed that step's. A layer's group that leaves as a molecule counts as lost only once it's in the gas. An H atom that splits off an arriving molecule on a metal is assumed not to return. The rate includes the wait for a molecule, so it can't exceed the collisions, and methods that all reach that limit may still differ on the barrier. Tunnelling, other conformers and a weakly bound molecule's free gliding are left out, so the spread isn't the whole error. These are single steps on an ideal face, and not rates of growth.", "celsius": [150, 250, 350], "pressures_Pa": {"precursor": 10, "inhibitor": 100, "co-reactant": 100}}, "surfaces": {"TiN(100)": {"is": "bare TiN(100)", "work_function_eV": {"r²SCAN+rVV10": 2.79}}, "Al₂O₃": {"is": "amorphous Al₂O₃ with 7.2 OH per nm²", "note": "This is one patch of 1.1 nm² of one glass, whose sites differ from each other and from other patches'.", "slab's_band_edges_from_the_vacuum_eV": {"r²SCAN+rVV10": {"highest_filled": -6.72, "lowest_empty": -2.14}, "HSE06-D3(BJ)": {"highest_filled": -7.6, "lowest_empty": -1.92}}}}, "precursor_on_the_clean_surfaces": {"TiN(100)": {"cell": "1.16 nm², 104 atoms before the gas, 3×3 k-points and 510 eV", "doubts": ["Some of these results are doubtful; see the notes after them."], "whole_molecule": {"held_by": "1 bond between its Mo and the face's N and 3 bonds between its N and the face's Ti", "shortest_distances_Å": {"its Mo to the face's N": 2.13, "its N to the face's Ti": 2.14}, "its_most_stretched_bond": "Mo–N, by 17%", "bader_charge_of_the_bound_molecule_e": -0.8, "binding_energy_eV": {"r²SCAN+rVV10": -3.27, "rev-vdW-DF2": -2.51, "optB88-vdW": -2.83, "spread": "0.76 eV (23%)"}, "vibrations": "calculated", "desorption": {"log10_prefactor_per_second_at_250_C": 22.4, "log10_rate_constant_per_second": {"r²SCAN+rVV10": [-15.4, -8.1, -3.3], "rev-vdW-DF2": [-6.3, -0.8, 2.9], "optB88-vdW": [-10.1, 0.3]}}}, "fastest_reaction_by_r²SCAN+rVV10_at_250_C": {"equation": "Mo(NMe₂)₄ → C₈H₂₃MoN₄* + H*, by C–H scission, on the face's metal atoms", "doubts": ["Some of these results are doubtful; see the notes after them."], "sort": "scission of one of its C–H bonds on the face's metal atoms", "lengths_at_its_top_Å": {"C–H, parting": 1.37}, "bader_charge_of_the_gas's_atoms_at_its_end_e": -1.11, "reaction_energy_eV": {"r²SCAN+rVV10": -3.65, "rev-vdW-DF2": -3.09, "optB88-vdW": -3.36, "spread": "0.56 eV (15%)"}, "vibrations": "calculated", "log10_prefactor_per_second_at_250_C": 11.7, "notes_on_the_results": {"doubts": ["By r²SCAN+rVV10 at 250 °C its H could return within a second, so its rate holds only if that H is carried off.", "On its path the molecule comes near its periodic image, so the values include that contact."]}}, "other_reactions": [{"equation": "Mo(NMe₂)₄ → Mo(NMe₂)₃* + NMe₂*", "doubts": ["Some of these results are doubtful; see the notes after them."], "r²SCAN+rVV10": {"reaction_energy_eV": -3.15}, "notes_on_the_results": {"doubts": ["At 250 °C its product mostly falls back.", "One of its bonds parts where no saddle was located, so its saddle is that of another stage.", "On its path the molecule comes near its periodic image, so the values include that contact."]}}], "notes_on_the_results": {"doubts": ["The bound molecule comes within 2.9 Å of its periodic image, so its energy includes that contact."]}}, "Al₂O₃": {"cell": "1.11 nm², 111 atoms before the gas, 1×1 k-points and 540 eV", "doubts": ["Some of these results are doubtful; see the notes after them."], "whole_molecule": {"held_by": "1 bond between its N and the face's Al and 2 hydrogen bonds between its N and the face's H", "shortest_distances_Å": {"its N to the face's Al": 1.99, "its N to the face's H": 2.12}, "its_most_stretched_bond": "Mo–N, by 12%", "bader_charge_of_the_bound_molecule_e": 0.02, "binding_energy_eV": {"r²SCAN+rVV10": -1.5, "rev-vdW-DF2": -1.16, "optB88-vdW": -1.55, "HSE06-D3(BJ)": -1.42, "ωB97M-V": -1.65, "spread": "0.49 eV (33%)"}, "vibrations": "calculated", "desorption": {"log10_prefactor_per_second_at_250_C": 21.9, "log10_rate_constant_per_second": {"r²SCAN+rVV10": [6.1, 9.2, 11.2], "rev-vdW-DF2": [10.1, 12.4, "at once"], "optB88-vdW": [5.5, 8.7, 10.8], "HSE06-D3(BJ)": [7.1, 9.9, 11.8], "ωB97M-V": [4.3, 7.6, 9.9], "spread": [5.8, 4.8, null]}}}, "fastest_reaction_by_r²SCAN+rVV10_at_250_C": {"equation": "O–H* + Mo(NMe₂)₄ → O–Mo(NMe₂)₃* + HNMe₂", "doubts": ["Some of these results are doubtful; see the notes after them."], "sort": "exchange of its NMe₂ with the face's O–H", "lengths_at_its_top_Å": {"O–H, parting": 1.26, "H–N, forming": 1.21, "Mo–O, forming": 2.44}, "reaction_energy_with_the_by_product_in_the_gas_eV": {"r²SCAN+rVV10": -0.84, "rev-vdW-DF2": -0.61, "optB88-vdW": -0.89, "HSE06-D3(BJ)": -0.81, "ωB97M-V": -0.85, "spread": "0.28 eV (33%)"}, "the_same_with_the_product_settled_to_a_lower_form_which_the_rates_do_not_use_eV": {"r²SCAN+rVV10": -1.86, "rev-vdW-DF2": -1.27, "optB88-vdW": -1.61, "HSE06-D3(BJ)": -1.78, "ωB97M-V": -1.92, "spread": "0.65 eV (35%)"}, "desorption_barrier_of_the_by_product_eV": {"r²SCAN+rVV10": 0.77, "rev-vdW-DF2": 0.44, "optB88-vdW": 0.55, "HSE06-D3(BJ)": 0.57, "spread": "0.33 eV (43%)"}, "vibrations": "calculated", "log10_prefactor_per_second_at_250_C": 12.6, "notes_on_the_results": {"doubts": ["Another proposed path, which might be lower, came to nothing in DFT.", "The total spin changes on its way, and that crossing wasn't calculated."]}}, "other_reactions": [{"equation": "Mo(NMe₂)₄ → Mo(NMe₂)₃* + NMe₂*, with one of the face's OH pulled off it and onto the Mo in the product's settled form, so that the unit has no bond to the face", "doubts": ["Some of these results are doubtful; see the notes after them."], "r²SCAN+rVV10": {"reaction_energy_eV": -0.67}, "notes_on_the_results": {"doubts": ["At 250 °C its product mostly falls back.", "One of its bonds parts where no saddle was located, so its saddle is that of another stage.", "Its product is a neutral MoC₆H₁₉N₃O with no bond to the face, which could desorb. That wasn't calculated, so its rate isn't that of anything's staying, and leaves out any escape before that product falls back.", "On its path the molecule comes near its periodic image, so the values include that contact.", "Its reaction energy is that of a lower form of the product, to which no way was calculated."]}}], "notes_on_the_results": {"doubts": ["D3's coefficients for Mo switch near these structures, by a step of about 0.13 eV for each such atom, so HSE06-D3(BJ)'s values are less sure.", "The single point of the bound molecule has a force of 0.38 eV/Å, where the run that made its structure had 0.02."]}}}, "inhibitor_on_the_clean_surfaces": {"TiN(100)": {"cell": "1.16 nm², 104 atoms before the gas, 3×3 k-points and 510 eV", "whole_molecule": {"held_by": "1 bond between its N and the face's Ti", "shortest_distances_Å": {"its N to the face's Ti": 2.37}, "bader_charge_of_the_bound_molecule_e": -0.05, "binding_energy_eV": {"r²SCAN+rVV10": -1.35, "rev-vdW-DF2": -1.16, "optB88-vdW": -1.31, "spread": "0.19 eV (14%)"}, "vibrations": "calculated", "desorption": {"log10_prefactor_per_second_at_250_C": 17.6, "log10_rate_constant_per_second": {"r²SCAN+rVV10": [2.8, 5.7, 7.6], "rev-vdW-DF2": [5.0, 7.5, 9.1], "optB88-vdW": [3.2, 6.0, 7.9], "spread": [2.2, 1.8, 1.5]}}}, "fastest_reaction_by_r²SCAN+rVV10_at_250_C": {"equation": "aniline → NHPh* + H*, by N–H scission, with the H going to the face's N", "doubts": ["Some of these results are doubtful; see the notes after them."], "sort": "scission of its N–H bond at the face's N", "lengths_at_its_top_Å": {"N–H, parting": 1.37, "H–N, forming": 1.25}, "bader_charge_of_the_gas's_atoms_at_its_end_e": -0.31, "reaction_energy_eV": {"r²SCAN+rVV10": -0.71, "rev-vdW-DF2": -0.42, "optB88-vdW": -0.57, "spread": "0.29 eV (41%)"}, "vibrations": "calculated and estimated", "log10_prefactor_per_second_at_250_C": 12.7, "notes_on_the_results": {"doubts": ["By r²SCAN+rVV10 at 250 °C its H could return within a second, so its rate holds only if that H is carried off."]}}, "other_reactions": [{"equation": "aniline → C₆H₆N* + H*, by C–H scission, on the face's metal atoms", "doubts": ["Some of these results are doubtful; see the notes after them."], "r²SCAN+rVV10": {"reaction_energy_eV": -0.55}, "notes_on_the_results": {"doubts": ["Its reaction energy is that of a lower form of the product, to which no way was calculated."]}}, {"equation": "aniline → C₆H₆N* + H*, by C–H scission, with the H going to the face's N", "r²SCAN+rVV10": {"reaction_energy_eV": -0.03}, "notes_on_the_results": {"doubts": ["At 250 °C its product mostly falls back."]}}]}, "Al₂O₃": {"cell": "1.11 nm², 111 atoms before the gas, 1×1 k-points and 540 eV", "whole_molecule": {"held_by": "1 bond between its N and the face's Al", "shortest_distances_Å": {"its N to the face's Al": 2.1}, "its_most_stretched_bond": "N–C, by 3%", "bader_charge_of_the_bound_molecule_e": 0.04, "binding_energy_eV": {"r²SCAN+rVV10": -1.44, "rev-vdW-DF2": -1.32, "optB88-vdW": -1.52, "HSE06-D3(BJ)": -1.51, "ωB97M-V": -1.55, "spread": "0.23 eV (16%)"}, "vibrations": "calculated", "desorption": {"log10_prefactor_per_second_at_250_C": 18.0, "log10_rate_constant_per_second": {"r²SCAN+rVV10": [2.4, 5.4, 7.4], "rev-vdW-DF2": [6.6, 8.4], "optB88-vdW": [1.5, 6.8], "HSE06-D3(BJ)": [1.7, 4.8, 6.9], "ωB97M-V": [6.6]}}}, "fastest_reaction_by_r²SCAN+rVV10_at_250_C": {"equation": "OH* + aniline → NHPh* + H₂O", "sort": "condensation of its N–H with the face's O–H group", "lengths_at_its_top_Å": {"N–H, parting": 1.31, "H–O, forming": 1.21, "Al–N, forming": 1.96}, "reaction_energy_with_the_by_product_in_the_gas_eV": {"r²SCAN+rVV10": 0.28, "rev-vdW-DF2": 0.31, "optB88-vdW": 0.21, "HSE06-D3(BJ)": 0.16, "ωB97M-V": 0.24, "spread": "0.15 eV (54%)"}, "the_same_with_the_product_settled_to_a_lower_form_which_the_rates_do_not_use_eV": {"r²SCAN+rVV10": 0.14, "rev-vdW-DF2": 0.18, "optB88-vdW": 0.05, "HSE06-D3(BJ)": -0.06, "ωB97M-V": 0.05, "spread": "0.24 eV (171%)"}, "desorption_barrier_of_the_by_product_eV": {"r²SCAN+rVV10": 0.61, "rev-vdW-DF2": 0.57, "optB88-vdW": 0.6, "HSE06-D3(BJ)": 0.6, "ωB97M-V": 0.57, "spread": "0.04 eV (7%)"}, "vibrations": "calculated", "log10_prefactor_per_second_at_250_C": 12.6}, "other_reactions": [{"equation": "aniline → NHPh* + H*, by N–H scission", "r²SCAN+rVV10": {"reaction_energy_eV": -0.71}, "notes_on_the_results": {"doubts": ["At 250 °C its product mostly falls back."]}}]}}, "inhibitor_layers": {"TiN(100)": {"form": "a layer of C₆H₆N from aniline, held by N–Ti bonds (aniline → C₆H₆N* + ½ H₂)", "doubts": ["Some of these results are doubtful; see the notes after them."], "molecules_in_the_cell": 8, "height_Å": 6.5, "bonds_to_the_face": {"N–Ti": {"for_each_molecule": 1.0, "mean_Å": 1.97}}, "share_of_the_face_hidden_from_above": 0.92, "widest_opening_from_above_Å": 0.9, "widest_opening_with_one_missing_Å": 2.0, "energy_of_adding_the_first_eV": {"r²SCAN+rVV10": -1.27, "rev-vdW-DF2": -0.99, "optB88-vdW": -1.19, "spread": "0.28 eV (22%)"}, "loss_by_H₂": {"equation": "C₆H₆N* + H₂ → aniline + H*", "note": "In r²SCAN+rVV10 its top is crossed far faster than this, and the rate is set by the escape of what leaves.", "reaction_energy_with_the_by_product_adsorbed_eV": {"r²SCAN+rVV10": -0.02, "rev-vdW-DF2": 0.06, "optB88-vdW": 0.09, "spread": "0.11 eV"}, "reaction_energy_with_the_by_product_in_the_gas_eV": {"r²SCAN+rVV10": 1.66, "optB88-vdW": 1.86}, "vibrations": "calculated", "log10_rate_per_molecule_per_second": {"r²SCAN+rVV10": [-11.3, -7.4, -4.8], "rev-vdW-DF2": [-10.7, -6.9], "optB88-vdW": [-13.8, -9.4, -6.5]}}, "notes_on_the_results": {"doubts": ["The program warned of the cell with 4 molecules (density in vacuum).", "The program warned of the cell with 5 molecules (density in vacuum).", "The program warned of the cell with 6 molecules (density in vacuum).", "The program warned of the cell with 7 molecules (density in vacuum).", "The program warned of the cell with 8 molecules (density in vacuum).", "The program warned of the cell with 9 molecules (density in vacuum).", "The program warned of the layer with a hole (density in vacuum)."]}}, "Al₂O₃": {"form": "a layer of C₆H₆N from aniline, held by N–Al bonds, in place of some of the face's OH (aniline + OH* → C₆H₆N* + H₂O)", "molecules_in_the_cell": 5, "bonds_to_the_face": {"N–Al": {"for_each_molecule": 1.4, "mean_Å": 1.93}}, "hydrogen_bonds": {"the face's O–H to its N": {"for_each_molecule": 0.4, "mean_Å": 2.1}}, "share_of_the_face_hidden_from_above": 0.94, "widest_opening_from_above_Å": 1.5, "widest_opening_with_one_missing_Å": 2.7, "face's_protons_left_in_the_cell": {"O–H": 3}, "energy_of_adding_the_first_eV": {"r²SCAN+rVV10": 0.14, "rev-vdW-DF2": 0.19, "optB88-vdW": 0.05, "HSE06-D3(BJ)": -0.06, "ωB97M-V": 0.06, "spread": "0.25 eV (179%)"}, "loss_by_heat": {"equation": "C₆H₆N* + H* → aniline", "doubts": ["Some of these results are doubtful; see the notes after them."], "note": "In r²SCAN+rVV10 its top is crossed far faster than this, and the rate is set by the escape of what leaves.", "reaction_energy_with_the_by_product_adsorbed_eV": {"r²SCAN+rVV10": -0.53, "rev-vdW-DF2": -0.49, "optB88-vdW": -0.52, "HSE06-D3(BJ)": -0.57, "ωB97M-V": -0.64, "spread": "0.15 eV (28%)"}, "reaction_energy_with_the_by_product_in_the_gas_eV": {"r²SCAN+rVV10": 1.11, "rev-vdW-DF2": 1.03, "optB88-vdW": 1.32, "HSE06-D3(BJ)": 1.11, "ωB97M-V": 1.23, "spread": "0.29 eV (26%)"}, "vibrations": "calculated", "log10_rate_per_molecule_per_second": {"r²SCAN+rVV10": [0.8, 4.2, 6.6], "rev-vdW-DF2": [2.2, 5.4, 7.5], "optB88-vdW": [-1.5, 2.4, 5.0], "HSE06-D3(BJ)": [0.4, 6.3], "ωB97M-V": [-1.8, 2.1, 4.8]}, "notes_on_the_results": {"doubts": ["The layer is crowded, in that its weakest molecule gains 0.3 eV less than a lone one in r²SCAN+rVV10. Any one molecule's loss can relieve that, so a fast loss may only thin the layer."]}}, "loss_by_H₂": {"equation": "C₆H₆N* + H₂ → aniline + H*", "doubts": ["Some of these results are doubtful; see the notes after them."], "reaction_energy_with_the_by_product_in_the_gas_eV": {"r²SCAN+rVV10": 1.55, "rev-vdW-DF2": 1.4, "optB88-vdW": 1.68, "HSE06-D3(BJ)": 1.52, "ωB97M-V": 1.68, "spread": "0.28 eV (18%)"}, "vibrations": "calculated", "log10_rate_per_molecule_per_second": {"r²SCAN+rVV10": [-16.8, -12.8, -10.2], "rev-vdW-DF2": [-16.6, -12.7, -10.0], "optB88-vdW": [-16.9, -12.9, -10.2], "HSE06-D3(BJ)": [-17.0, -13.0, -10.3], "ωB97M-V": [-18.5, -14.3, -11.4], "spread": [1.9, 1.4]}, "notes_on_the_results": {"doubts": ["The layer is crowded, in that its weakest molecule gains 0.3 eV less than a lone one in r²SCAN+rVV10. Any one molecule's loss can relieve that, so a fast loss may only thin the layer."]}}, "notes_on_the_results": {"doubts": ["At 200 °C, with the inhibitor at 100 Pa and what it gives off at 0.1 Pa, this layer's free energy is about 1.2 eV a cell above that of the clean face, by r²SCAN+rVV10 and a lone molecule's thermal terms. So it would fill only with more of the inhibitor, or less of that gas."]}}}, "precursor_on_a_full_layer": {"TiN(100)": {"cell": "1.78 nm², with 264 atoms in the slab and its layer, 2×2 k-points and a cutoff of 510 eV", "not_searched": ["The clean face's reaction Mo(NMe₂)₄ → Mo(NMe₂)₃* + NMe₂* wasn't searched here."], "whole_molecule": {"held_by": "no bond or hydrogen bond, going by distances", "shortest_distances_Å": {"its H to an inhibitor's H": 2.08}, "bader_charge_of_the_bound_molecule_e": 0.3, "binding_energy_eV": {"r²SCAN+rVV10": -0.66, "rev-vdW-DF2": -0.62, "optB88-vdW": -0.87, "spread": "0.25 eV (38%)"}, "vibrations": "estimated", "desorption": {"log10_rate_constant_per_second": {"r²SCAN+rVV10": [12.1, "at once", "at once"], "rev-vdW-DF2": [12.6, "at once", "at once"], "optB88-vdW": [9.6, 11.3, 12.5], "spread": [3.0, null, null]}}}}, "Al₂O₃": {"note": "These take the layer as given, though r²SCAN+rVV10 doesn't show it to stay at 150 or 250 or 350 °C.", "cell": "1.11 nm², with 166 atoms in the slab and its layer, 1×1 k-points and a cutoff of 540 eV", "doubts": ["Some of these results are doubtful; see the notes after them."], "not_searched": ["The clean face's reaction Mo(NMe₂)₄ → Mo(NMe₂)₃* + NMe₂*, with one of the face's OH pulled off it and onto the Mo in the product's settled form, so that the unit has no bond to the face wasn't searched here."], "whole_molecule": {"held_by": "no bond or hydrogen bond, going by distances", "shortest_distances_Å": {"its H to an inhibitor's H": 2.19}, "height_of_its_Mo_above_the_undisturbed_layer's_highest_heavy_atom_Å": 3.4, "bader_charge_of_the_bound_molecule_e": 0.01, "binding_energy_eV": {"r²SCAN+rVV10": -0.67, "rev-vdW-DF2": -0.58, "optB88-vdW": -0.87, "HSE06-D3(BJ)": -0.71, "spread": "0.29 eV (43%)"}, "vibrations": "estimated", "desorption": {"log10_rate_constant_per_second": {"r²SCAN+rVV10": [12.0, "at once", "at once"], "rev-vdW-DF2": ["at once", "at once", "at once"], "optB88-vdW": [9.5, 11.3, 12.5], "HSE06-D3(BJ)": [11.5, 12.9, "at once"]}}}, "notes_on_the_results": {"doubts": ["D3's coefficients for Mo switch near these structures, by a step of about 0.13 eV for each such atom, so HSE06-D3(BJ)'s values are less sure."]}}}, "precursor_on_a_layer_with_one_molecule_missing": {"TiN(100)": {"cell": "1.78 nm², with 251 atoms in the slab and its layer, 2×2 k-points and a cutoff of 510 eV", "not_searched": ["The clean face's reaction Mo(NMe₂)₄ → Mo(NMe₂)₃* + NMe₂* wasn't searched here."], "whole_molecule": {"held_by": "no bond or hydrogen bond, going by distances", "shortest_distances_Å": {"its N to an inhibitor's H": 2.42}, "bader_charge_of_the_bound_molecule_e": 0.4, "binding_energy_eV": {"r²SCAN+rVV10": -0.77, "rev-vdW-DF2": -0.68, "optB88-vdW": -1.07, "spread": "0.39 eV (51%)"}, "vibrations": "estimated", "desorption": {"log10_prefactor_per_second_at_250_C": 18.6, "log10_rate_constant_per_second": {"r²SCAN+rVV10": [10.8, 12.4, "at once"], "rev-vdW-DF2": [11.9, "at once", "at once"], "optB88-vdW": [7.2, 9.4, 10.9], "spread": [null, null]}}}, "fastest_reaction_by_r²SCAN+rVV10_at_250_C": {"equation": "[C₆H₅N]H* + Mo(NMe₂)₄ → [C₆H₅N]Mo(NMe₂)₃* + HNMe₂, where the inhibitor's group is in square brackets", "sort": "an attack at the inhibitor's own N–H", "lengths_at_its_top_Å": {"N–H, parting": 1.29, "H–N, forming": 1.29, "Mo–N, forming": 2.26}, "reaction_energy_with_the_by_product_in_the_gas_eV": {"r²SCAN+rVV10": 0.45, "rev-vdW-DF2": 0.74, "optB88-vdW": 0.45, "spread": "0.29 eV (64%)"}, "desorption_barrier_of_the_by_product_eV": "The products lie under 0.1 eV higher apart than where the path ended, which may be a strained state.", "vibrations": "estimated", "log10_prefactor_per_second_at_250_C": 8.8}}, "Al₂O₃": {"note": "These take the layer as given, though r²SCAN+rVV10 doesn't show it to stay at 150 or 250 or 350 °C.", "cell": "1.11 nm², with 155 atoms in the slab and its layer, 1×1 k-points and a cutoff of 540 eV", "doubts": ["Some of these results are doubtful; see the notes after them."], "not_searched": ["The clean face's reaction Mo(NMe₂)₄ → Mo(NMe₂)₃* + NMe₂*, with one of the face's OH pulled off it and onto the Mo in the product's settled form, so that the unit has no bond to the face wasn't searched here."], "whole_molecule": {"held_by": "no bond or hydrogen bond, going by distances", "shortest_distances_Å": {"its H to an inhibitor's H": 2.29}, "height_of_its_Mo_above_the_undisturbed_layer's_highest_heavy_atom_Å": 2.8, "bader_charge_of_the_bound_molecule_e": 0.01, "binding_energy_eV": {"r²SCAN+rVV10": -0.69, "rev-vdW-DF2": -0.61, "optB88-vdW": -0.93, "HSE06-D3(BJ)": -0.78, "spread": "0.32 eV (46%)"}, "vibrations": "estimated", "desorption": {"log10_rate_constant_per_second": {"r²SCAN+rVV10": [11.8, "at once", "at once"], "rev-vdW-DF2": [12.7, "at once", "at once"], "optB88-vdW": [8.8, 10.7, 12.0], "HSE06-D3(BJ)": [10.6, 12.2, "at once"], "spread": [null, null]}}}, "notes_on_the_results": {"doubts": ["D3's coefficients for Mo switch near these structures, by a step of about 0.12 eV for each such atom, so HSE06-D3(BJ)'s values are less sure."]}}}, "comparison": {"about": "These are calculated steps on ideal slabs, and no forecast of whether or where a film grows, even where the methods agree. A rule that we built on such steps called 22 of 50 published cases of selective deposition rightly (44%), where always saying “no selectivity” gets 25. What follows comes from the same states as the rates above. The precursor's uptake is how often an empty site gains it for at least a second. Where the bound molecule stays that long, every collision is assumed to count, less any that a calculated saddle before that state turns back. Otherwise it's the collisions times the chance of its likeliest reaction that leaves its central atom there. It has a range where a product can fall back or carry that atom off, or where the whole molecule, if it ignored its neighbours, would fill most sites but leaves within a second, as the further step that uses that state up takes a second or no time. Where r²SCAN+rVV10 has a by-product leave within that second, its calculated exit is the further step, and gives no range. By our own criterion the inhibitor stays where a lone molecule takes the layer's form within 100 s at 100 Pa, and then can't return to the gas within a second. A form that loses an H to a metal, or an acidic one to a bare metallic nitride's N or a metal's adsorbed O (whose hop to the metal is assumed), stays instead unless it's over 0.2 eV uphill in free energy, with that H adsorbed or gone as H₂ at 0.1 Pa, and always where we lack the H's energy. The layer is then taken to be complete, unless heat removes one of its molecules, or takes one over the top of a scission on a metal (other than a β hydrogen's), within a second, which may only thin it, and the precursor then has no rate. Nor has it where a form that wouldn't last crosses such a top, or loses one of two fragments other than H, sooner than it returns to the gas. Otherwise, where no form stays the surface is taken to be clean, though a few molecules may still break there, and where only another form does, whose layer wasn't calculated, the precursor has no rate. A layer is full by our own cut-off on what a further molecule gains, and a missing molecule's site is as it was before the inhibitor came. Further bonds, cross-links and reactions of a molecule's leftover ligands are left out, and only a few sorts of loss were searched. A form that has given off a by-product is assumed not to return, though on a hydroxylated oxide it might, by taking a neighbouring OH's proton.", "the_inhibitor's_fate": {"TiN(100)": {"note": "These leave out its decomposition, which has no calculated rate.", "r²SCAN+rVV10": ["stays unless it decomposes", "stays unless it decomposes", "stays unless it decomposes"], "rev-vdW-DF2": ["stays unless it decomposes", "stays unless it decomposes", "stays unless it decomposes"], "optB88-vdW": ["stays unless it decomposes", "stays unless it decomposes", "stays unless it decomposes"]}, "Al₂O₃": {"r²SCAN+rVV10": ["reacts too slowly to stay", "thins or decomposes", "thins or decomposes"], "rev-vdW-DF2": ["reacts too slowly to stay", "reacts too slowly to stay", "reacts too slowly to stay"], "optB88-vdW": ["reacts too slowly to stay", "thins or decomposes", "thins or decomposes"], "HSE06-D3(BJ)": ["reacts too slowly to stay", "thins or decomposes", "thins or decomposes"], "ωB97M-V": ["reacts too slowly to stay", "reacts too slowly to stay", "thins or decomposes"]}}, "log10_of_the_precursor's_uptake_on_TiN(100)_over_that_on_Al₂O₃": {"without the inhibitor": {"r²SCAN+rVV10": [0.0, 0.0, 0.3], "rev-vdW-DF2": [0.0, 0.6, 1.9], "optB88-vdW": [0.0, 0.0, 0.1], "spread": [0.0, 0.6, 1.8]}}, "at_250_C": {"the inhibitor": "By r²SCAN+rVV10, on TiN(100) the inhibitor stays unless it decomposes, and on Al₂O₃ it thins or decomposes. On TiN(100) the layer's form lasts only if the H that it loses is carried off. On TiN(100) no rate is given for the layer's loss by heat. On Al₂O₃ heat removes a better-held molecule of the layer in about 10^-4 s (C₆H₆N* + H* → aniline, +1.1 eV). What that leaves can differ from the calculated gap. By rev-vdW-DF2 and ωB97M-V, on Al₂O₃ it reacts too slowly to stay.", "without the inhibitor": "By r²SCAN+rVV10, on TiN(100) the precursor binds by 3.3 eV and stays, and is assumed to be taken up at every collision, which is an upper limit, as any barrier on its way in is left out. On Al₂O₃ the precursor is taken up by reacting (O–H* + Mo(NMe₂)₄ → O–Mo(NMe₂)₃* + HNMe₂), at about 10^4 s⁻¹. Its calculated uptake is within tenfold on the two by all 3 methods. It's over 1 s⁻¹ on both by all 3 methods."}}, "run_times": {"about": "Measured hours of all the calculations that this pair draws on, most of which other records share. A card is a GPU.", "programs": ["dft", "dft", "PET-MAD-S 1.6.0", "simple-dftd3 1.7"], "r²SCAN+rVV10": {"core_hours": 1729.82}, "rev-vdW-DF2": {"core_hours": 194.37}, "optB88-vdW": {"core_hours": 189.61}, "HSE06-D3(BJ)": {"core_hours": 61.03, "card_hours": 0.21}, "ωB97M-V": {"core_hours": 11.74, "card_hours": 0.28}, "searches, and other runs": {"core_hours": 1001.42, "card_hours": 0.35}}}